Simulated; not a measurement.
{"formula": "HfZrNiRh", "space_group": "F-43m", "property": "relaxed structure and formation energy", "method": {"name": "r²SCAN", "program": "dft", "known_error": "On alloys and other crystals with few anions or none in our tests, it missed measured formation enthalpies by 0.05 eV per atom and volumes by 1.5% on average. Its competing phases and elements may have used any of our builds. Put on one zero, their energies agreed within 0.13 meV per atom in nine of ten, but about one magnetic run in fifty ended in another state."}, "notes": ["A learned potential took the relaxation's first steps, and DFT finished it. No distortion of lower symmetry was looked for, except any that an order of spins or orbitals brings, so the crystal may be unstable against one.", "The values with spin–orbit coupling rest on a further run, with no atom moved. All the others leave it out.", "The hull is built from a list of measured and predicted phases of these elements, in the same method. Most of those were relaxed by a learned potential and then loosely by DFT, which in a few left the potential's cell as it was.", "In our tests the cohesive energies of 22 transition metals missed by 0.4 eV per atom on average, and a compound carries its elements' errors in proportion.", "The states at the Fermi level are averaged over about 0.1 eV.", "Our list of phases has no other structure of this formula, so none was compared."], "values": {"formation_energy_eV_per_atom": -0.58, "energy_above_hull_meV_per_atom": 123, "cohesive_energy_eV_per_atom": 6.12, "band_gap_eV": 0.0, "states_at_fermi_level_per_eV_per_atom": 0.86, "unenhanced_sommerfeld_coefficient_mJ_per_K2_per_mol_of_atoms": 2.04, "density_g_per_cm3": 10.64, "volume_Å3_per_atom": 16.83, "magnetic_order": "none", "formation_energy_with_spin_orbit_eV_per_atom": -0.584, "band_gap_with_spin_orbit_eV": 0.0, "states_at_fermi_level_with_spin_orbit_per_eV_per_atom": 0.87, "dimensions_of_bonding": 3, "is_polar": false, "nearest_neighbours_Å": {"Hf–Rh": 2.8, "Zr–Ni": 2.8}, "neighbours": {"Hf": "4 Rh at 2.80 Å, 4 Ni at 2.80 Å and 6 Zr at 3.23 Å", "Zr": "4 Ni at 2.80 Å, 4 Rh at 2.80 Å and 6 Hf at 3.23 Å", "Ni": "4 Zr at 2.80 Å, 4 Hf at 2.80 Å and 6 Rh at 3.23 Å", "Rh": "4 Hf at 2.80 Å, 4 Zr at 2.80 Å and 6 Ni at 3.23 Å"}, "lowest_mixture_of_other_formulas": [{"formula": "HfZrRh2", "space_group": "Cmcm", "share_of_atoms": 0.5, "formation_energy_eV_per_atom": -0.929, "structure_is_from": "OQMD"}, {"formula": "HfNi", "space_group": "Cmcm", "share_of_atoms": 0.25, "formation_energy_eV_per_atom": -0.5, "structure_is_from": "the Materials Project"}, {"formula": "ZrNi", "space_group": "Cmcm", "share_of_atoms": 0.25, "formation_energy_eV_per_atom": -0.456, "structure_is_from": "the Materials Project"}], "energy_above_that_mixture_meV_per_atom": 123}, "structure": {"cell": {"a": 6.457}, "sites": [["Hf", "4a", 0, 0, 0], ["Zr", "4b", 0.5, 0.5, 0.5], ["Ni", "4c", 0.25, 0.25, 0.25], ["Rh", "4d", 0.75, 0.75, 0.75]], "relaxed_in": "r²SCAN", "before_relaxation": {"source": "a calculated one from the Alexandria database", "space_group": "F-43m", "cell": {"a": 6.498}, "sites": [["Hf", "4a", 0, 0, 0], ["Zr", "4b", 0.5, 0.5, 0.5], ["Ni", "4c", 0.25, 0.25, 0.25], ["Rh", "4d", 0.75, 0.75, 0.75]]}}, "notes_on_the_results": {"notes": ["The formation energy is relative to hcp Hf, ω-Zr (lower in r²SCAN than its usual form), ferromagnetic fcc Ni and fcc Rh.", "No lower state came from starting with parallel or opposed spins. The first, coarse run had moments, which died in the relaxation."]}, "run_times": {"relaxation_and_ground_state": ["The learned potential PET-OMat, first guess at the structure, which DFT may not use (4 atoms): 8 s on 4 vCPUs (Intel Xeon).", "r²SCAN single point, 7 runs: from 4 s (4 atoms, 8×8×8 k-mesh, spin-polarised, light settings) to 28 s (8 atoms, 256 k-points, spin-polarised, light settings) on 4 vCPUs, summing to 88 s.", "r²SCAN relaxation, 3 runs (4 atoms, 4 steps): from 7 s to 23 s (both of those: 8×8×8 k-mesh, spin-polarised) on 4 vCPUs, summing to 46 s.", "r²SCAN single point with band energies (4 atoms, 9×9×9 k-mesh, bands at 132 k-points): 12 s on 4 vCPUs (Intel Xeon).", "r²SCAN single point with density of states (4 atoms, 13×13×13 k-mesh): 17 s on 4 vCPUs (Intel Xeon).", "r²SCAN+SOC single point with density of states (4 atoms, 13×13×13 k-mesh): 9 s on 16 vCPUs (AMD EPYC).", "Together these used 14 vCPU-minutes."]}}